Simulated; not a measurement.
{"material": "amorphous SiO₂/largely crystalline HfO₂ with an oxide layer of 75% Mo and 25% Ta", "family": "dipole layers between amorphous silica and largely crystalline hafnia", "design": {"dopant": "Ta", "codopant": "Mo", "share": 75}, "added_cations_1e14_per_cm2": {"Mo": 5.44, "Ta": 1.81}, "method": "Learned potentials made this structure. NEP89 quenched the two films, and PET-MAD relaxed them, and then, with every mass set to 25 u, melted the middle of the stack at 5000 K, held it at 3200 K for 4.5 ps, cooled it to 1400 K in 9 ps and then to 100 K, and relaxed it. r²SCAN at 500 eV (PAW, Γ point, dipole correction) then relaxed it for up to 12 steps, towards 0.12 eV/Å. Atoms tagged 0 stayed where the potentials put them, and those tagged 2 moved as one body. The undoped stacks' and crystalline oxides' values were calculated beforehand in the DFT code, with the same PAW files. A threshold shift is the vacuum step of a blank, which is the same stack with a layer of HfO₂, less this stack's.", "check_against_measurements": "This method missed its check: for six elements, differences between mean shifts were 0.32 V off, where 0.25 was allowed and predicting no change gives 0.44. That supports a large change's direction, and not its size. The other quantities are unchecked. No measured shift was compared for Mo.", "limits": "There is no silicon channel, gate metal or fixed charge, and the layer was put at the interface by hand. The potentials have no explicit long-range electrostatics. PET-MAD's energies favour large dipoles more than r²SCAN's do, so it probably exaggerates differences between layers. The slab's free faces can set its gap. The melt's height is fixed by an assumed volume for each oxide, which the added thickness mostly repeats.", "note": "This is one small glass. Its step scatters from glass to glass by 0.6 to 1.2 V, depending on the layer, so only the mean of many is a prediction. A state's shares are as the DFT code divides it among the atoms, and another division would give other shares.", "zero_of_the_shifts": "The blank only adds HfO₂ to HfO₂, which should shift nothing, yet its vacuum step lies 0.26 ± 0.05 V from that of the stack with no layer, for an unknown cause. So the zero of these shifts is unsure by about that much, and those from the blank were mostly more negative than the measured ones.", "threshold_shift_of_all_cells_V": {"mean": -0.42, "standard_error": 0.08, "cells": 127, "mean_from_the_stack_with_no_layer": -0.156}, "r2SCAN": {"vacuum_step_hafnia_less_silica_eV": -1.769, "slab_gap_eV": 2.141, "highest_filled_state_shares": {"Si": 0.0, "O": 0.95, "Hf": 0.05, "Mo": 0.01, "Ta": 0.0}, "lowest_empty_state_shares": {"Si": 0.0, "O": 0.36, "Hf": 0.04, "Mo": 0.59, "Ta": 0.0}, "threshold_shift_V": 0.364, "largest_force_left_eV_per_angstrom": 0.474, "dopants": {"Mo": {"effective_coordination_number": 4.54, "oxygen_bond_angstrom": 1.816, "share_of_its_oxygens_on_Si": 0.08, "share_of_its_oxygens_on_Hf": 0.42}, "Ta": {"effective_coordination_number": 5.4, "oxygen_bond_angstrom": 1.945, "share_of_its_oxygens_on_Si": 0.2, "share_of_its_oxygens_on_Hf": 0.2}}, "Si_O_Si_bridges": 46, "oxygens_on_one_Si": 4, "O_O_bonds": 0}, "structure_from_the_learned_potentials": {"cell_angstrom": [10.5, 10.5, 30.0], "elements": "Si O Si O O Si Si O Si O O O O Si O Si O O O O Si O Si O O Si Si Si O O O O Si O O Si O O O Si O O O Si O Si O O O O O O O Si Si O O O O O O O Si Si Si O Si O O Si O O O Hf O O O Hf Hf O Hf O O O O O O O O O O Hf O O O Hf O O O Hf O O O O O Hf O O O Hf O Hf O Hf Hf O Hf O O O O O Hf Hf O Hf Hf O O O Hf O Hf Hf O O Hf O O O Hf O Hf Hf O Mo O Mo O Ta O O O O O O O O O Mo O O Mo O O O Mo O Mo O O O Ta O O", "tags": "0000110001101111111110100001111010101101010011010100110011100000000011001221112122121221222111111121221122212212212212111222111122122112212221111111111111111111111111111111111", "positions_angstrom": [[4.75, 7.036, 8.457], [2.42, 5.132, 5.711], [0.911, 1.338, 5.976], [9.968, 1.146, 5.207], [7.975, 10.318, 11.492], [7.264, 5.567, 9.105], [4.015, 5.354, 6.089], [6.361, 6.863, 8.667], [9.177, 10.267, 5.64], [10.081, 7.554, 9.413], [5.387, 0.42, 11.577], [8.077, 5.046, 7.81], [0.753, 3.31, 11.838], [4.023, 0.752, 10.78], [6.673, 4.258, 9.902], [0.515, 7.962, 12.31], [2.546, 4.353, 10.401], [10.072, 7.302, 17.387], [4.454, 0.937, 9.21], [1.896, 8.906, 9.313], [1.597, 4.835, 9.165], [4.184, 5.686, 7.698], [2.893, 8.463, 10.525], [8.884, 2.545, 7.922], [4.571, 6.675, 5.301], [6.017, 2.934, 6.064], [1.333, 4.062, 6.305], [6.841, 0.912, 11.167], [2.032, 7.75, 11.714], [8.736, 3.996, 11.788], [3.239, 9.902, 11.109], [9.097, 10.41, 7.28], [9.835, 3.005, 12.496], [2.568, 8.235, 5.32], [3.148, 2.001, 11.326], [8.727, 3.839, 6.949], [10.435, 9.383, 11.733], [7.017, 1.139, 9.556], [7.56, 3.459, 5.859], [9.784, 6.235, 10.327], [10.188, 4.301, 6.312], [6.892, 2.378, 11.84], [1.618, 2.688, 5.47], [0.97, 7.788, 8.673], [1.835, 6.392, 8.748], [9.554, 0.159, 11.27], [4.386, 8.223, 7.397], [9.719, 1.411, 12.291], [6.209, 0.022, 7.316], [9.828, 0.67, 9.729], [0.701, 8.116, 7.138], [10.209, 9.089, 5.12], [0.032, 4.928, 9.682], [2.359, 3.372, 11.722], [6.171, 10.5, 5.686], [0.667, 1.459, 7.576], [8.196, 6.155, 10.276], [6.128, 4.863, 12.318], [4.092, 7.521, 9.898], [5.818, 1.536, 5.225], [7.659, 10.104, 5.11], [1.819, 3.884, 7.826], [4.148, 8.184, 5.774], [5.887, 1.155, 8.426], [1.2, 8.951, 5.834], [4.926, 4.071, 5.672], [9.696, 1.158, 8.166], [5.078, 9.391, 5.185], [10.223, 6.628, 11.819], [7.127, 3.92, 11.447], [1.77, 10.483, 5.846], [5.759, 2.565, 7.635], [3.837, 2.659, 19.293], [4.43, 2.531, 24.466], [0.43, 9.535, 22.877], [9.268, 2.431, 19.146], [9.71, 3.326, 14.113], [0.239, 9.51, 20.708], [7.096, 7.781, 23.363], [5.868, 6.186, 15.599], [4.432, 6.03, 24.464], [3.287, 0.782, 24.887], [6.904, 0.704, 21.295], [5.729, 7.779, 24.835], [6.998, 4.25, 21.163], [0.432, 6.033, 22.877], [5.68, 9.534, 22.879], [6.707, 7.809, 21.301], [0.477, 4.281, 24.832], [8.206, 2.531, 23.074], [8.208, 6.031, 23.072], [0.223, 2.59, 20.663], [9.442, 5.807, 15.249], [7.11, 9.537, 19.325], [9.688, 4.577, 20.255], [5.921, 6.001, 20.73], [7.558, 6.235, 19.332], [4.436, 0.838, 20.928], [8.536, 4.281, 24.885], [0.533, 5.976, 20.775], [5.677, 2.532, 22.878], [3.288, 7.782, 24.886], [1.8, 9.369, 19.382], [1.651, 7.819, 21.237], [0.427, 2.53, 22.874], [9.682, 2.53, 24.462], [3.286, 4.282, 24.89], [1.64, 0.87, 21.082], [5.728, 4.28, 24.835], [9.684, 9.53, 24.465], [2.016, 2.816, 15.753], [9.681, 6.03, 24.462], [0.48, 0.782, 24.834], [8.618, 8.034, 18.672], [1.845, 4.281, 23.361], [2.958, 9.532, 23.075], [3.724, 4.661, 18.939], [5.68, 6.031, 22.878], [7.853, 4.76, 17.175], [9.794, 7.636, 20.42], [2.198, 6.127, 19.457], [8.538, 0.783, 24.889], [4.432, 9.531, 24.464], [7.095, 0.781, 23.364], [10.438, 0.968, 16.565], [2.98, 0.804, 19.515], [5.68, 9.559, 20.748], [1.182, 8.892, 16.034], [2.955, 2.532, 23.076], [2.959, 6.03, 23.075], [5.387, 2.668, 20.737], [5.728, 0.783, 24.836], [1.844, 0.78, 23.36], [6.29, 6.199, 17.51], [5.796, 4.539, 18.79], [8.207, 9.532, 23.081], [1.847, 7.781, 23.361], [1.497, 4.178, 21.239], [8.538, 7.778, 24.889], [0.479, 7.782, 24.833], [7.094, 4.281, 23.361], [9.632, 0.796, 21.106], [7.945, 4.049, 19.183], [8.178, 0.754, 19.696], [9.6, 9.832, 19.027], [0.806, 2.314, 17.046], [1.331, 2.289, 18.876], [8.625, 4.158, 15.421], [7.278, 7.817, 17.259], [0.354, 7.054, 15.664], [5.989, 0.817, 14.37], [3.847, 9.386, 15.43], [2.764, 3.8, 13.232], [3.591, 4.733, 16.952], [6.814, 2.298, 19.334], [3.079, 7.872, 17.684], [7.31, 4.642, 14.426], [1.668, 5.768, 15.522], [4.415, 4.55, 20.933], [2.756, 9.373, 16.702], [7.747, 2.498, 15.888], [10.199, 3.66, 16.82], [5.952, 1.988, 15.576], [4.733, 6.659, 19.045], [4.153, 7.881, 21.093], [6.05, 7.481, 13.184], [5.692, 5.972, 13.797], [0.34, 7.86, 13.911], [3.067, 7.91, 19.696], [5.368, 1.24, 16.982], [4.792, 3.376, 15.047], [2.618, 0.554, 17.415], [3.084, 4.344, 15.103], [3.918, 5.865, 13.982], [4.209, 9.52, 19.244]]}, "structure_after_r2SCAN": {"cell_angstrom": [10.5, 10.5, 30.0], "elements": "Si O Si O O Si Si O Si O O O O Si O Si O O O O Si O Si O O Si Si Si O O O O Si O O Si O O O Si O O O Si O Si O O O O O O O Si Si O O O O O O O Si Si Si O Si O O Si O O O Hf O O O Hf Hf O Hf O O O O O O O O O O Hf O O O Hf O O O Hf O O O O O Hf O O O Hf O Hf O Hf Hf O Hf O O O O O Hf Hf O Hf Hf O O O Hf O Hf Hf O O Hf O O O Hf O Hf Hf O Mo O Mo O Ta O O O O O O O O O Mo O O Mo O O O Mo O Mo O O O Ta O O", "tags": "0000110001101111111110100001111010101101010011010100110011100000000011001221112122121221222111111121221122212212212212111222111122122112212221111111111111111111111111111111111", "positions_angstrom": [[4.75, 7.036, 8.457], [2.42, 5.132, 5.711], [0.911, 1.338, 5.976], [9.968, 1.146, 5.207], [8.089, 10.377, 11.522], [7.291, 5.576, 9.105], [4.015, 5.354, 6.089], [6.361, 6.863, 8.667], [9.177, 10.267, 5.64], [10.103, 7.54, 9.433], [5.492, 0.367, 11.586], [8.077, 5.046, 7.81], [1.12, 3.307, 11.782], [4.131, 0.75, 10.804], [6.764, 4.223, 9.876], [0.611, 8.03, 12.243], [2.771, 4.44, 10.29], [11.075, 7.676, 17.147], [4.484, 0.891, 9.218], [1.905, 8.925, 9.292], [1.69, 4.867, 9.145], [4.184, 5.686, 7.698], [2.932, 8.512, 10.481], [8.884, 2.545, 7.922], [4.571, 6.675, 5.301], [6.017, 2.934, 6.064], [1.333, 4.062, 6.305], [6.923, 0.918, 11.163], [2.099, 7.728, 11.639], [9.005, 3.849, 11.606], [3.258, 9.945, 11.114], [9.097, 10.41, 7.28], [10.175, 2.97, 12.337], [2.568, 8.235, 5.32], [3.442, 2.098, 11.352], [8.727, 3.839, 6.949], [10.522, 9.378, 11.575], [7.037, 1.134, 9.547], [7.56, 3.459, 5.859], [9.844, 6.235, 10.371], [10.188, 4.301, 6.312], [6.989, 2.388, 11.826], [1.618, 2.688, 5.47], [0.97, 7.788, 8.673], [1.87, 6.42, 8.704], [9.652, 0.173, 11.23], [4.386, 8.223, 7.397], [10.002, 1.386, 12.237], [6.209, 0.022, 7.316], [9.854, 0.706, 9.708], [0.701, 8.116, 7.138], [10.209, 9.089, 5.12], [0.16, 4.955, 9.764], [2.708, 3.513, 11.652], [6.171, 10.5, 5.686], [0.667, 1.459, 7.576], [8.256, 6.12, 10.282], [6.595, 4.954, 12.289], [4.128, 7.562, 9.886], [5.818, 1.536, 5.225], [7.659, 10.104, 5.11], [1.819, 3.884, 7.826], [4.148, 8.184, 5.774], [5.887, 1.155, 8.426], [1.2, 8.951, 5.834], [4.926, 4.071, 5.672], [9.696, 1.158, 8.166], [5.078, 9.391, 5.185], [10.255, 6.689, 11.87], [7.374, 3.877, 11.364], [1.77, 10.483, 5.846], [5.759, 2.565, 7.635], [5.105, 3.25, 19.004], [5.968, 3.08, 23.999], [1.967, 10.084, 22.411], [10.778, 2.902, 18.646], [10.209, 3.381, 13.92], [1.696, 10.048, 20.279], [8.633, 8.33, 22.896], [6.747, 6.85, 15.292], [5.97, 6.579, 23.998], [4.824, 1.331, 24.421], [8.407, 1.213, 20.868], [7.266, 8.329, 24.369], [8.421, 4.804, 20.707], [1.969, 6.582, 22.411], [7.218, 10.083, 22.412], [8.27, 8.386, 20.756], [2.014, 4.83, 24.366], [9.743, 3.08, 22.608], [9.746, 6.581, 22.606], [1.764, 3.074, 20.228], [10.502, 5.99, 14.861], [8.414, 10.216, 18.815], [11.124, 5.074, 19.743], [7.256, 6.546, 20.321], [8.862, 6.692, 18.946], [5.94, 1.377, 20.34], [10.074, 4.831, 24.419], [1.907, 6.506, 20.311], [7.215, 3.082, 22.412], [4.826, 8.332, 24.42], [3.204, 9.852, 18.921], [3.144, 8.36, 20.79], [1.964, 3.08, 22.408], [11.219, 3.08, 23.995], [4.823, 4.831, 24.424], [3.173, 1.387, 20.585], [7.265, 4.83, 24.368], [11.222, 10.08, 23.999], [2.749, 3.214, 15.619], [11.218, 6.58, 23.996], [2.017, 1.332, 24.368], [9.73, 8.563, 18.516], [3.382, 4.831, 22.895], [4.496, 10.082, 22.609], [4.939, 5.192, 18.613], [7.218, 6.58, 22.411], [8.857, 5.383, 16.779], [11.209, 8.154, 20.092], [3.502, 6.744, 18.987], [10.076, 1.333, 24.423], [5.97, 10.081, 23.998], [8.632, 1.331, 22.897], [11.341, 1.274, 16.392], [4.467, 1.333, 18.861], [7.082, 10.125, 20.318], [2.364, 9.06, 15.491], [4.493, 3.082, 22.61], [4.496, 6.58, 22.609], [6.781, 3.286, 20.283], [7.266, 1.332, 24.37], [3.382, 1.33, 22.894], [7.434, 6.807, 17.114], [7.02, 5.06, 18.455], [9.744, 10.081, 22.615], [3.384, 8.331, 22.894], [2.981, 4.721, 20.729], [10.075, 8.328, 24.422], [2.017, 8.332, 24.367], [8.632, 4.831, 22.894], [11.12, 1.364, 20.678], [9.325, 4.628, 18.7], [9.617, 1.298, 19.287], [10.934, 10.275, 18.711], [1.526, 2.724, 16.873], [2.689, 2.653, 18.4], [9.442, 4.594, 15.083], [8.468, 8.385, 16.991], [1.282, 7.439, 15.452], [6.931, 1.036, 14.541], [4.974, 9.691, 14.749], [3.263, 4.115, 13.06], [4.558, 5.074, 16.678], [8.286, 2.883, 18.926], [4.522, 8.38, 17.21], [8.128, 5.219, 14.129], [2.543, 6.092, 15.332], [5.791, 5.108, 20.626], [3.964, 9.66, 16.09], [8.334, 3.07, 15.83], [10.881, 4.049, 16.524], [6.692, 2.321, 15.6], [5.994, 7.175, 18.672], [5.645, 8.379, 20.702], [6.734, 7.715, 12.645], [6.459, 6.335, 13.547], [0.612, 8.209, 13.831], [4.482, 8.463, 19.308], [6.15, 1.705, 17.137], [5.498, 3.531, 14.806], [3.832, 0.774, 16.844], [3.876, 4.658, 14.876], [4.693, 6.151, 13.842], [5.599, 9.958, 18.838]]}, "run_times": ["melt and quench of 2 cells with the learned potential PET-MAD, 64 runs (175 atoms): 2,414 to 6,155 s each on 4 vCPUs (AMD EPYC, Intel Xeon).", "r²SCAN relaxation, 128 runs (175 atoms): 132 to 1,248 s each on 16 vCPUs (AMD EPYC, Intel Xeon).", "HSE06 single point, 4 runs (175 atoms): 655 to 1,782 s each on 16 vCPUs (AMD EPYC, Intel Xeon)."]}